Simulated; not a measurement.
{"formula": "K2SnCl4·H2O", "space_group": "Pnma", "property": "spin–orbit splittings at the band edges", "method": {"name": "r²SCAN with spin–orbit coupling", "program": "dft", "known_error": "In our tests on 11 semiconductors with no atom heavier than tellurium, r²SCAN's split-off energies were typically 5% under the measured ones (in Carrier and Wei, arXiv:cond-mat/0403409), while its gaps are usually too narrow, and its spin splittings have had only one test against measurement (Sakano et al., arXiv:1205.3005)."}, "notes": ["The bands, and so the gap, were made self-consistent with spin–orbit coupling, with no atom moved.", "The crystal has an inversion, which with time reversal keeps every level twofold, so no band's spins are split.", "Coordinates of k are in the reciprocal axes of the conventional cell.", "The remaining notes are on the crystal's structure and ground state.", "The gap in r²SCAN is typically 20 to 30% too narrow, by our tests."], "values": {"r²SCAN_gap_without_the_coupling_eV": 4.15, "r²SCAN_gap_with_the_coupling_eV": 4.09, "valence_top_at": "near k = (0, 0.38, 0)", "conduction_bottom_at": "near k = (0, 0, 0.24)", "valence_spin_splitting_meV": 0, "valence_spin_splitting_coefficient_α_eV_Å": 0, "conduction_spin_splitting_meV": 0, "conduction_spin_splitting_coefficient_α_eV_Å": 0}, "structure": {"cell": {"a": 11.996, "b": 9.142, "c": 8.309}, "sites": [["K", "8d", 0.1856, 0.0189, 0.1411], ["Sn", "4c", 0.012, 0.25, 0.4923], ["O", "4c", 0.0434, 0.25, 0.0568], ["H", "4c", 0.0482, 0.25, 0.9405], ["H", "4c", 0.4639, 0.25, 0.4201], ["Cl", "4c", 0.27, 0.25, 0.4088], ["Cl", "4c", 0.3068, 0.25, 0.9024], ["Cl", "8d", 0.0564, 0.0544, 0.7062]], "relaxed_in": "r²SCAN", "starting_structure": "a measured one from the Crystallography Open Database"}, "ground_state": {"method": "r²SCAN", "program": "dft", "energy_above_hull_meV_per_atom": 0, "magnetic_order": "none"}, "notes_on_the_results": {"notes": ["Without the coupling, neither edge is a threefold level that lies clear of the other bands, so no split-off energy is given."]}, "run_times": {"this_property": ["r²SCAN+SOC single point with band energies (40 atoms, 18 k-points, with a search for the band edges over many further k-points): 49 s on 16 vCPUs (AMD EPYC)."]}}